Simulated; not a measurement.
{"formula": "Ba2Mg3", "space_group": "Fdd2", "property": "orbital make-up of the electronic states", "method": {"name": "r²SCAN, with Löwdin's projections of the states", "program": "our DFT code", "known_error": "In our tests on 61 crystals, our DFT code and VASP agreed within 0.05 eV on a centre and 1 point on a share nine times in ten, but another choice of orbitals often changes a share by 10 to 60% of itself, and typically moves a centre by 0.1 eV, or by 0.3 for an early metal's d and 0.7 for a metal's p."}, "notes": ["Our DFT code projects the states on free atoms' orbitals, made orthogonal by Löwdin's method, and our own script averages over energy, so counts and shares are approximate.", "A shell's centre is the mean energy of the middle 80% of its filled states, over all its element's atoms, and its marks are the means around their 10% and 90% points. Its count includes its share of the bonds, so a formally empty shell has one too.", "Energies are from the Fermi level, and states are counted down to −17 eV. A shell may have gaps between its marks, so its centre is a mean and needn't be a level. Weight in a distant band can pull a mark far out, and the centre too.", "Densities of states are of both spins, and are converged to about 5%, except beside narrow peaks and in dips. Those at the Fermi level are averaged over about 0.1 eV, so beside a steep edge they take in its tail.", "The empty d shell of Ba is projected on for the shares, and not for the counts.", "The d shell of Ba is wide enough to take in part of the neighbours' states, so its weight at the Fermi level can be too high.", "These states are calculated without spin–orbit coupling, which would split Ba 5p."], "caution": "Some of these results are doubtful; see the notes after them.", "values": {"filled_shells": {"Ba 5p": {"electrons_per_atom": 6.0, "centre_eV": -14.44, "lower_mark_eV": -14.6, "upper_mark_eV": -14.3}}, "states_at_the_fermi_level_per_eV_per_atom": 0.91, "mean_states_per_eV_per_atom_in_ranges_from_the_fermi_level": {"−1.5 to 0 eV": 0.63, "−0.3 to 0 eV": 0.93, "0 to 0.3 eV": 1.15, "0 to 1.5 eV": 1.03}, "shares_at_the_fermi_level_percent": {"Ba 5d": 56, "the rest": 44}, "states_at_the_fermi_level_per_eV_per_atom_of_its_element": {"Ba 5d": 1.27}}, "structure": {"cell": {"a": 11.562, "b": 19.65, "c": 6.961}, "sites": [["Ba", "16b", 0.0832, 0.203, 0], ["Mg", "8a", 0, 0, 0.247], ["Mg", "16b", 0.0834, 0.1252, 0.4962]], "relaxed_in": "r²SCAN", "starting_structure": "a calculated one from the Alexandria database"}, "ground_state": {"method": "r²SCAN", "program": "our DFT code", "energy_above_hull_meV_per_atom": 62, "magnetic_order": "none"}, "notes_on_the_results": {"notes": ["Within 1.5 eV of the Fermi level the density of states, per eV and atom and averaged over about 0.1 eV, is highest (1.27) at +1.10 eV. It stays above half of that from −0.42 to +1.43 eV. Within 1.5 eV of the Fermi level it is lowest (0.24) at −1.20 eV.", "The rest of the states lies in shells that aren't named, such as most elements' outer s, or in no orbital, as between the atoms. At the Fermi level it is so large that the named shells are a poor description. Most metals' empty p shells aren't projected on, so their neighbours' counts and shares take in part of that weight."]}, "run_times": {"this_property": ["Our DFT code, r²SCAN single point with density of states, 2 runs (10 atoms, 6×6×6 k-mesh, 12×12×12 k-mesh for the density of states): 77 to 89 s each on 16 vCPUs (AMD EPYC).", "Of these, the runs added for the analysis of the shells (methods run: r²SCAN) used 21 vCPU-minutes.", "Of these, the runs added for the analysis of the Fermi level (methods run: r²SCAN) used 24 vCPU-minutes.", "A calculation may also rest on runs that weren't added for it."]}}